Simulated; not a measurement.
{"film": "amorphous In–Ga–Zn oxide (In:Ga:Zn = 3:1:2)", "defect": "one added H", "method": "Plane-wave PAW DFT in VASP 6.6.1, with the potentials In_d, Ga_d_GW, Zn, O and H, at 450 eV, in a periodic amorphous cell of about 72 metal atoms, made self-consistent at the one k-point (¼, ¼, ¼). Each run begins with a rough one in PBEsol, which in a charged cell gives a BRMIX warning, as it starts from neutral atoms. Every run is a single point at a structure that r²SCAN relaxed in our DFT code, in a cell that a learned potential had quenched. A defect's structure is a minimum from a search about one site. It needn't be the lowest there, nor its charge the stable one. The cell has one defect for about 100 O, and a uniform background cancels any charge. Its O are matched to the perfect film's by the least movement, which also names any vacant site, and a distance from the defect is from the nearest of that site and its H. r²SCAN and LAK are meta-GGAs, and HSE06 is a screened hybrid. A shift is a core electron's binding energy, as XPS sees it, less its element's mean in the perfect cell. An initial-state shift has no hole, and is that of the depth of r²SCAN's 1s level, for the metals too. A shift with the hole comes from the cost in total energy of taking an electron from one atom's O 1s, In 3d, Ga 2p or Zn 2p shell and out of the cell, while the valence electrons relax, without spin, and the atoms and the other core electrons are held. That cost less the 1s level's depth is set against its mean over eight O, or two atoms of that metal, drawn at random from the perfect cell, and the difference is added to the initial-state shift. A defect's cell is aligned with the perfect one on the levels of the half of the atoms that lie furthest from the defect. The atoms described are any hydroxyl's O, the nearest metal to any H on metal and, where electrons are trapped, the nearby metal or pair of metals whose spheres gain most s electrons in r²SCAN. Beside an H, those must also match the metals that hold the electrons in our DFT code. If that leaves no O or no metal, the most changed one is added, which is that within 4 Å whose 1s level the defect moves most, up or down. In, Ga and Zn count as bonded to O within 2.65, 2.35 and 2.5 Å, and to H within 2.45, 2.2 and 2.25, and H to O within 1.3.", "film's_making": "The film is modelled by 7 cubic, periodic and stoichiometric cells of 168 atoms, with no surface and no hydrogen of their own. A learned potential cooled each from a melt, at 10 K/ps from 1,900 to 700 K, at no pressure. 1 more of this film's cells was dropped for beginning to crystallise. r²SCAN relaxed the cells to zero pressure, though a cube keeps a shear stress of about 1 GPa, and aged them: it put a vacancy (neutral, and +2) or a proton at each O, or a hydride beside each metal atom, relaxed, undid that and relaxed again, and kept any form that was over 0.04 eV lower with no O–O or metal–metal bond. A wider search can still find lower ones. A sputtered or ALD film isn't made so, and its structure may differ.", "known_errors": "An initial-state shift can have the wrong sign beside a defect: in our first 450 or so defects, r²SCAN's hole added 0.4 to 1.0 eV at a hydroxyl, and took 0.3 to 1.0 eV from a metal with trapped electrons, 0.2 ± 0.1 from a hydride's metal and 0.1 ± 0.2 from an O beside a vacancy. Beside a charged defect that was alone, with no free carriers, the shifts would be roughly 0.2 eV higher for each positive charge and lower for each negative one, which can be 100% of them, and that isn't added. The few drawn atoms leave the zero of the shifts with a hole unsure by about 0.04 eV, or 8% of a shift of 0.5 eV. In five defects' cells, a cutoff of 600 eV or four k-points moved r²SCAN's shifts by at most 0.01 eV, or 2% of their mean size. Between gases, such shifts were within about 5% of those of PySCF with all electrons, though each metal had only two or three gases. No larger cell was tried, and no second code has repeated a film.", "lab_check": "Against hydroxyls' measured O 1s shifts in eight crystalline hydroxides and oxyhydroxides, r²SCAN's were 14% (0.16 eV) off on average, mostly too small, which passes our bar of 25%. LAK's and HSE06's were 12% off. In amorphous InGaZnO₄, ZnGa₂O₄ and ZnAl₂O₄, seven separations of O 1s from a metal's line, less the same in that metal's own oxide, were 92% (0.23 eV) off in r²SCAN, which misses that bar, though the sources themselves scatter by 0.1 to 0.3 eV. The shifts of metal–metal bonds in GaSe and InSe had the right sign and were 33% too small, but are too few for a test. No shift at a vacancy or a hydride was checked.", "series": "XPS shifts: added H atoms in amorphous In–Ga–Zn oxide (In:Ga:Zn = 3:1:2)", "cell": {"name": "cell 4, site 73", "atoms_with_no_defect": "In36 Ga12 Zn24 O96", "side_Å": 12.93, "film's_density_g/cm³": 6.19}, "charge": "+1", "hydrogen_is": "a hydroxyl", "atoms_within_4_Å_of_the_defect_or_described_below,_by_their_numbers_in_this_cell,_xyz_in_Å": "H 168: 0.00 0.00 0.00; O 142: 0.89 0.44 0.05; O 162: -1.26 -1.04 -0.11; Ga 37: -0.22 -2.08 -1.24; In 24: 0.30 2.57 -0.04; In 23: 2.09 -0.99 1.24; O 73: -1.73 2.01 -0.16; Zn 49: -2.69 0.19 -0.42; O 144: 0.64 -1.07 -2.52; In 18: 2.14 0.44 -1.76; O 146: 0.28 -1.01 2.62; O 165: 0.92 -2.76 0.06; In 16: -1.36 -2.05 1.73; O 138: 0.65 2.38 2.05; O 77: 1.08 2.35 -1.99; O 89: 3.25 -0.79 -0.47; O 97: -2.19 1.34 2.53; In 33: -0.31 1.12 3.53; O 130: 3.26 0.48 2.26", "about_this_form": ["The perfect film here is a lower form of the cell, to which the search for this defect led, though the drawn atoms are the first form's."], "atoms": [{"line": "O 1s of atom 142", "is": "a hydroxyl's O", "neighbours_(and_how_many_O_each_metal_has)": "In at 2.21 Å (6 O), In at 2.21 Å (5 O), In at 2.21 Å (6 O); H at 0.999 Å", "from_the_defect_Å": 1.0, "in_the_perfect_film": "In at 2.06 Å (5 O), In at 2.08 Å (6 O), In at 2.10 Å (6 O)", "moved_from_there_Å": 0.15, "initial-state_shift_in_r²SCAN_eV": 0.61, "of_which_the_change_from_the_perfect_film_eV": 1.46, "shift_with_the_hole_eV": {"r²SCAN": 1.23, "LAK": 1.34, "HSE06": 1.25}}, {"line": "In 3d of atom 18", "is": "the most changed metal within 4 Å", "neighbours": "O at 2.08, 2.10, 2.20, 2.21, 2.26 and 2.38 Å; nearest metal Zn at 3.11 Å", "from_the_defect_Å": 2.81, "in_the_perfect_film": "O at 2.08, 2.08, 2.13, 2.26, 2.28 and 2.38 Å; nearest metal Zn at 3.12 Å", "moved_from_there_Å": 0.04, "initial-state_shift_in_r²SCAN_eV": 0.05, "of_which_the_change_from_the_perfect_film_eV": 0.42, "shift_with_the_hole_eV": {"r²SCAN": 0.13, "LAK": 0.13, "HSE06": 0.13}}], "other_atoms_within_4_Å": {"columns": "the atom (and its neighbours), its distance from the defect in Å, its initial-state shift in r²SCAN, and the change in that from the perfect film, in eV", "rows": ["O 162 (InGaZn) 1.64 0.47 0.57", "Ga 37 (4 O) 2.43 0.38 0.28", "In 24 (5 O) 2.58 0.43 0.36", "In 23 (6 O) 2.63 -0.24 0.31", "O 73 (In2GaZn) 2.66 0.18 0.00", "Zn 49 (4 O) 2.73 0.03 0.22", "O 144 (InGa2) 2.81 0.57 0.19", "O 146 (In4) 2.82 0.55 0.07", "O 165 (InGaZn) 2.91 0.18 0.13", "In 16 (4 O) 3.01 0.29 0.18", "O 138 (In4) 3.21 0.13 0.01", "O 77 (In3Zn) 3.26 0.10 0.25", "O 89 (In3) 3.38 -0.50 0.29", "O 97 (In2Ga) 3.60 0.32 0.04", "In 33 (6 O) 3.72 0.16 0.04", "O 130 (In4) 3.99 -0.32 0.03"]}, "initial-state_shifts_in_r²SCAN_of_the_cell's_95_O_other_than_a_hydroxyl's": {"mean_change_from_the_perfect_film_of_the_10_within_4_Å_eV": 0.16, "greatest_eV": {"here": 0.73, "at_the_same_sites_in_the_perfect_film": 0.69}, "number_over_+0.8_eV": {"here": 0, "at_the_same_sites_in_the_perfect_film": 0}}, "rough_addition_to_the_shifts_beside_the_defect_if_it_were_alone,_with_no_background_or_free_carriers,_as_a_point_charge_in_the_film's_calculated_static_permittivity_eV": 0.19, "mean_seconds_for_one_hole_on_16_vCPUs,_with_the_last_two_starting_from_r²SCAN's_orbitals": {"the start in PBEsol": 201, "r²SCAN": 330, "LAK": 370, "HSE06": 2266}, "run_times": ["r²SCAN ground state, with core levels and field gradients, in VASP, 2 runs (168 to 169 atoms): 460 to 818 s each on 16 vCPUs (AMD EPYC, Intel Xeon).", "single points with a core hole in r²SCAN, then LAK, then HSE06, in VASP, 2 runs (169 atoms): 2,878 to 3,459 s each on 16 vCPUs (AMD EPYC).", "LAK ground state, with core levels and field gradients, in VASP (169 atoms): 644 s on 16 vCPUs (AMD EPYC).", "HSE06 ground state, with core levels and field gradients, in VASP (169 atoms): 2,519 s on 16 vCPUs (Intel Xeon)."]}